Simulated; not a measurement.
{"property": "hyperfine couplings of a paramagnetic defect, as ESR and ENDOR would see them", "host": "diamond", "formula": "C", "defect": "B on a site of C next to Be on a site of C", "symbol": "B_C–Be_C", "charge": 0, "spin_S": "1/2", "method": "Every coupling is calculated by DFT, and not measured, in the plane-wave PAW program VASP 6.6.1 (a patched build), with the tensors as in Szász, Hornos, Marsman and Gali (Phys. Rev. B 88, 075202). Each is under its method's name: the screened hybrid HSE06; DD-PBE0, an unscreened hybrid with a share of 1/ε∞ = 0.173 of exact exchange (with ε∞ from r²SCAN in our DFT code); the meta-GGA r²SCAN; or the GGA PBEsol. With less exact exchange a trapped carrier tends to spread further. The cell has 216 sites, on r²SCAN's lattice from our DFT code, with the Γ point alone, a cutoff of 400 eV and the PAW files B, Be_sv and C. The starting structure and the spin came from an earlier search over sites, shapes and spins, in r²SCAN and HSE06 in our DFT code. HSE06 relaxed it at that spin, aiming at forces under 0.05 eV/Å. Each method was then made self-consistent at that one structure and spin, from HSE06's orbitals. The contact term includes VASP's perturbative term for the core's polarisation at B and C, which VASP finds with a GGA's potential in every method. The calculation is scalar-relativistic, with no spin–orbit coupling, and so has no g shift and no orbital term. It has no vibrations either. Nuclear spins, moments and abundances are from EasySpin's table, after Stone (IAEA INDC(NDS)-0658 and 0650).", "lab_check": "For nuclei other than transition-metal guests' own, the method passed its check against 73 measured couplings of 45 centres: HSE06's median error in a coupling's size was 7%, with 65 within 30%. DD-PBE0's was 7%, r²SCAN's 10% and PBEsol's 19%. HSE06's median error in 16 measured quadrupole couplings' sizes was 8%, and 58 of 71 centres had the point group of their source's model. Signs weren't checked, and many of the measured values were read from abstracts or from others' tables. Another 8 measured centres have no finished calculation.", "known_error": "In tests in HSE06 on a few centres, the largest coupling of the atom with the most spin changed by up to 7% in a cell twice as large (5 centres, in SiC, AlN, Si₃N₄ and HfO₂), by up to 3% with a higher cutoff and finer grids (9 centres), and by under 1% when relaxed further (10). In the first two of those tests, weaker couplings changed by up to 11% and 6%. All of those were at the Γ point. For five more centres in smaller cells of InGaZnO₄, In₂O₃ and ZnO, three of them at a mean-value point, the higher cutoff and finer grids changed none by over 4%. In narrower gaps the spin reaches further, and the errors are larger: for Se⁺ in Si, in PBEsol, 512 sites on a mesh changed the nearest Si's coupling by about 20%, and a weaker one by over a factor of two. Each PAW file was tested on a few small radicals or free ions, against all-electron X2C in PySCF in the same functional, with the coupling's operator by our own code. Each isotope below has VASP's error in a for the worst test with s-like spin, and for the worst with pure p or d spin, whose a comes from polarisation alone, where there was such a test. Those errors are percentages of the all-electron HSE06 value, and a positive one lies on the side away from zero. With p or d spin, much of r²SCAN's and PBEsol's difference from HSE06 in a is this error in the core's treatment, so b and the atoms' spins compare the functionals more fairly. The field gradients weren't tested in that way. Quadrupole couplings of B, Zn, Ga, Ge and In may be somewhat off. Searching 61 defects again, with three times the random moves, found a lower state at 7 of their 183 stable charges (4%).", "definitions": "Couplings are for H = S·A·I, with the state's whole spin S, and include the sign of the isotope's magnetic moment. The isotropic part a is the contact term. The axial part b is half of the dipolar principal value of largest size, so an axial tensor has a + 2b along its axis and a − b across it. At g = 2, 28.0 MHz splits a line by 1 mT. Vzz is the electric field gradient's principal value of largest size, and η is |Vxx − Vyy|/|Vzz|. In the methods other than HSE06, b and Vzz are from the principal values whose axes lie nearest to HSE06's. An atom's spin is the net spin, in electrons, of all the space that is nearer to it than to any other atom, so a vacancy's is shared among its neighbours. The parts by angular momentum are those within its PAW sphere, which misses much of a diffuse orbital and can take in some of a neighbour's. Places are in Å from the defect's middle. They and the axes are in the Cartesian frame of the primitive cell below. A small v is a vacancy.", "notes": ["In HSE06 16% of the net spin lies on the half of the cell's atoms that are furthest from the defect and from its main spins, so its couplings probably depend on the cell's size.", "The quadrupole coupling of Be may be somewhat too large, through its PAW file.", "In r²SCAN the a of Be is a little rough. "], "structure_in_HSE06": {"in_words": "One Be lies on a 4-fold site of C, with 3 C at 1.60 to 1.68 Å and 1 B at 2.03 Å. One B lies on a 4-fold site of C, with 3 C at 1.53 to 1.54 Å and 1 Be at 2.03 Å. Those two atoms are 2.03 Å apart.", "atoms_as_element_x_y_z_spin": ["Be -0.60 0.58 0.58 0.09", "B 0.60 -0.58 -0.58 0.00", "C 1.36 0.51 -1.35 0.00", "C 1.36 -1.35 0.51 0.00", "C -0.48 -1.35 -1.35 0.02", "C -1.36 -0.55 1.42 0.05", "C -1.36 1.42 -0.55 0.05", "C 0.58 1.42 1.42 0.24"]}, "spin_on_all_atoms_by_element": {"HSE06": {"B": 0.0, "Be": 0.09, "C": 0.91}, "DD-PBE0": {"B": 0.0, "Be": 0.08, "C": 0.92}, "r²SCAN": {"B": 0.0, "Be": 0.07, "C": 0.93}, "PBEsol": {"B": 0.01, "Be": 0.07, "C": 0.92}}, "isotopes": {"⁹Be": {"I": "3/2", "γ/2π_MHz/T": -5.983, "Q_barn": 0.0529, "natural_abundance_percent": 100.0, "tests_on_radicals": {"with s-like spin": {"all_electron_a_in_HSE06_MHz": -180, "VASP's_error_percent": {"HSE06": 0, "r²SCAN": -8, "PBEsol": 1}}, "VASP's_error_in_b_in_HSE06_percent": -4}}, "¹¹B": {"I": "3/2", "γ/2π_MHz/T": 13.663, "Q_barn": 0.04059, "natural_abundance_percent": 80.1, "tests_on_radicals": {"with s-like spin": {"all_electron_a_in_HSE06_MHz": 375, "VASP's_error_percent": {"HSE06": 1, "r²SCAN": 2, "PBEsol": 4}}, "with pure p spin": {"all_electron_a_in_HSE06_MHz": -22.0, "VASP's_error_percent": {"HSE06": 99, "r²SCAN": -81, "PBEsol": 5}}, "VASP's_error_in_b_in_HSE06_percent": 2}}, "¹³C": {"I": "1/2", "γ/2π_MHz/T": 10.708, "natural_abundance_percent": 1.07, "tests_on_radicals": {"with s-like spin": {"all_electron_a_in_HSE06_MHz": 288, "VASP's_error_percent": {"HSE06": 1, "r²SCAN": 9, "PBEsol": 5}}, "with pure p spin": {"all_electron_a_in_HSE06_MHz": 83.2, "VASP's_error_percent": {"HSE06": 5, "r²SCAN": 40, "PBEsol": 19}}, "VASP's_error_in_b_in_HSE06_percent": 3}}}, "about_the_shells": "No symmetry was imposed on the runs. The approximate point group has those of the crystal's operations that keep the nearby atoms within 0.07 Å (0.2 Å in a flexible network, if its bonds match), and the main spins and their couplings within 15%, in HSE06 or on a mesh if one was run. Spins and tensors are averaged over it, since the supercell and its k-point often have less symmetry than the defect. Where they split like nuclei by more than that, the group found is too low. A shell is the nuclei of one element that lie about as far from the defect's middle and whose principal values match within about 5% of the largest, by symmetry or by chance. Its values are their mean, and its place, neighbours and axis are those of one of them. Only the defect's own atoms, those with the most spin and the most strongly coupled are given, and none that lies nearly as close to the defect's image in the next cell. The values are for one frozen structure, whose spin can be gathered on fewer atoms than ESR finds. A real centre that hops or tunnels between like distortions shows their average, and one on another of the host's sites may differ.", "approximate_point_group": "Cs", "shells": [{"nucleus": "⁹Be", "count": 1, "role": "the defect's own", "place_Å": "-0.60 0.58 0.58", "from_the_nearest_atom_with_the_most_spin_Å": 1.68, "neighbours": "3 C at 1.60 to 1.68 Å and 1 B at 2.03 Å", "spin_on_each_atom": {"HSE06": 0.089, "DD-PBE0": 0.084, "r²SCAN": 0.068, "PBEsol": 0.072}, "spin_in_its_sphere_in_HSE06": {"s": -0.001, "p": 0.088}, "isotropic_a_MHz": {"HSE06": 3.43, "DD-PBE0": 2.39, "r²SCAN": 3.24, "PBEsol": 0.66}, "axial_b_MHz": {"HSE06": -3.58, "DD-PBE0": -3.28, "r²SCAN": -2.66, "PBEsol": -2.52}, "principal_values_in_HSE06_MHz": [7.56, 6.47, -3.73], "axis_of_b_in_HSE06": "0.79 0.43 0.43", "quadrupole_coupling_eQVzz/h_MHz": {"HSE06": 2.85, "DD-PBE0": 2.84, "r²SCAN": 2.79, "PBEsol": 2.75}, "η_in_HSE06": 0.76}, {"nucleus": "¹¹B", "count": 1, "role": "the defect's own", "place_Å": "0.60 -0.58 -0.58", "from_the_nearest_atom_with_the_most_spin_Å": 2.82, "neighbours": "3 C at 1.53 to 1.54 Å and 1 Be at 2.03 Å", "spin_on_each_atom": {"HSE06": -0.002, "DD-PBE0": 0.0, "r²SCAN": 0.0, "PBEsol": 0.006}, "spin_in_its_sphere_in_HSE06": {"p": 0.002}, "isotropic_a_MHz": {"HSE06": -3.06, "DD-PBE0": -2.86, "r²SCAN": -2.74, "PBEsol": -1.95}, "core's_part_of_a_in_HSE06_MHz": -0.63, "axial_b_MHz": {"HSE06": 1.42, "DD-PBE0": 1.44, "r²SCAN": 1.52, "PBEsol": 1.4}, "principal_values_in_HSE06_MHz": [-4.83, -4.12, -0.22], "axis_of_b_in_HSE06": "0.76 0.46 0.46", "quadrupole_coupling_eQVzz/h_MHz": {"HSE06": 5.09, "DD-PBE0": 4.97, "r²SCAN": 4.88, "PBEsol": 4.52}, "η_in_HSE06": 0.04}, {"nucleus": "¹³C", "count": 1, "role": "the one with the most spin in HSE06", "place_Å": "0.58 1.42 1.42", "neighbours": "3 C at 1.50 to 1.52 Å and 1 Be at 1.68 Å", "spin_on_each_atom": {"HSE06": 0.24, "DD-PBE0": 0.216, "r²SCAN": 0.181, "PBEsol": 0.161}, "spin_in_its_sphere_in_HSE06": {"s": 0.012, "p": 0.166}, "isotropic_a_MHz": {"HSE06": 45.1, "DD-PBE0": 37.9, "r²SCAN": 40.0, "PBEsol": 23.6}, "core's_part_of_a_in_HSE06_MHz": -35.3, "axial_b_MHz": {"HSE06": 31.0, "DD-PBE0": 28.0, "r²SCAN": 23.9, "PBEsol": 20.6}, "principal_values_in_HSE06_MHz": [107, 14.2, 14.0], "axis_of_b_in_HSE06": "0.60 0.57 0.57"}, {"nucleus": "¹³C", "count": 2, "place_Å": "-1.36 1.42 -0.55", "from_the_nearest_atom_with_the_most_spin_Å": 2.76, "neighbours": "3 C at 1.49 to 1.54 Å and 1 Be at 1.60 Å", "spin_on_each_atom": {"HSE06": 0.055, "DD-PBE0": 0.052, "r²SCAN": 0.046, "PBEsol": 0.044}, "spin_in_its_sphere_in_HSE06": {"s": 0.003, "p": 0.038}, "isotropic_a_MHz": {"HSE06": 9.39, "DD-PBE0": 7.89, "r²SCAN": 8.91, "PBEsol": 5.19}, "core's_part_of_a_in_HSE06_MHz": -8.22, "axial_b_MHz": {"HSE06": 7.61, "DD-PBE0": 7.23, "r²SCAN": 6.63, "PBEsol": 5.95}, "principal_values_in_HSE06_MHz": [24.6, 2.12, 1.43], "axis_of_b_in_HSE06": "0.76 -0.29 0.58"}, {"nucleus": "¹³C", "count": 1, "place_Å": "0.47 3.13 3.13", "from_the_nearest_atom_with_the_most_spin_Å": 2.43, "neighbours": "4 C at 1.53 to 1.56 Å", "spin_on_each_atom": {"HSE06": 0.033, "DD-PBE0": 0.03, "r²SCAN": 0.028, "PBEsol": 0.025}, "spin_in_its_sphere_in_HSE06": {"s": 0.002, "p": 0.024}, "isotropic_a_MHz": {"HSE06": 12.2, "DD-PBE0": 10.7, "r²SCAN": 11.9, "PBEsol": 7.72}, "core's_part_of_a_in_HSE06_MHz": -5.02, "axial_b_MHz": {"HSE06": 4.74, "DD-PBE0": 4.42, "r²SCAN": 4.1, "PBEsol": 3.54}, "principal_values_in_HSE06_MHz": [21.6, 7.55, 7.29], "axis_of_b_in_HSE06": "0.55 0.59 0.59"}, {"nucleus": "¹³C", "count": 2, "place_Å": "2.26 3.14 1.34", "from_the_nearest_atom_with_the_most_spin_Å": 2.41, "neighbours": "4 C at 1.53 to 1.55 Å", "spin_on_each_atom": {"HSE06": 0.032, "DD-PBE0": 0.03, "r²SCAN": 0.028, "PBEsol": 0.025}, "spin_in_its_sphere_in_HSE06": {"s": 0.002, "p": 0.024}, "isotropic_a_MHz": {"HSE06": 11.6, "DD-PBE0": 10.3, "r²SCAN": 11.5, "PBEsol": 7.59}, "core's_part_of_a_in_HSE06_MHz": -5.05, "axial_b_MHz": {"HSE06": 4.82, "DD-PBE0": 4.53, "r²SCAN": 4.25, "PBEsol": 3.72}, "principal_values_in_HSE06_MHz": [21.3, 6.9, 6.74], "axis_of_b_in_HSE06": "0.64 0.60 0.48"}, {"nucleus": "¹³C", "count": 2, "place_Å": "1.37 2.25 0.45", "from_the_nearest_atom_with_the_most_spin_Å": 1.5, "neighbours": "4 C at 1.50 to 1.55 Å", "spin_on_each_atom": {"HSE06": 0.012, "DD-PBE0": 0.013, "r²SCAN": 0.011, "PBEsol": 0.013}, "spin_in_its_sphere_in_HSE06": {"s": -0.001, "p": 0.007}, "isotropic_a_MHz": {"HSE06": -7.44, "DD-PBE0": -6.33, "r²SCAN": -5.12, "PBEsol": -3.85}, "core's_part_of_a_in_HSE06_MHz": -1.77, "axial_b_MHz": {"HSE06": 2.89, "DD-PBE0": 2.75, "r²SCAN": 2.56, "PBEsol": 2.33}, "principal_values_in_HSE06_MHz": [-10.7, -9.98, -1.67], "axis_of_b_in_HSE06": "0.75 0.64 0.14"}, {"nucleus": "¹³C", "count": 1, "place_Å": "-0.42 2.23 2.23", "from_the_nearest_atom_with_the_most_spin_Å": 1.52, "neighbours": "4 C at 1.52 to 1.56 Å", "spin_on_each_atom": {"HSE06": 0.013, "DD-PBE0": 0.013, "r²SCAN": 0.01, "PBEsol": 0.013}, "spin_in_its_sphere_in_HSE06": {"p": 0.007}, "isotropic_a_MHz": {"HSE06": -4.68, "DD-PBE0": -3.76, "r²SCAN": -2.92, "PBEsol": -1.86}, "core's_part_of_a_in_HSE06_MHz": -1.67, "axial_b_MHz": {"HSE06": 2.69, "DD-PBE0": 2.53, "r²SCAN": 2.28, "PBEsol": 2.09}, "principal_values_in_HSE06_MHz": [-7.76, -6.97, 0.7], "axis_of_b_in_HSE06": "0.24 0.69 0.69"}], "agreement_between_methods": {"about": "Each is against HSE06. The overlap is 1 − Σ|s − s′|/Σ(|s| + |s′|) over all atoms, and is 1 where their spins are the same. The counts and the mean are over the shells above that have a principal value of 5 MHz or more in HSE06, and the mean is of the changes' sizes, in the principal value whose axis lies nearest to that of HSE06's largest.", "DD-PBE0": {"overlap_of_the_atoms'_spins": 0.96, "shells_with_the_same_sign_of_a": "7 of 7", "same_strongest_shell": true, "mean_change_in_the_largest_principal_value_percent": 12}, "r²SCAN": {"overlap_of_the_atoms'_spins": 0.88, "shells_with_the_same_sign_of_a": "7 of 7", "same_strongest_shell": true, "mean_change_in_the_largest_principal_value_percent": 16}, "PBEsol": {"overlap_of_the_atoms'_spins": 0.86, "shells_with_the_same_sign_of_a": "7 of 7", "same_strongest_shell": true, "mean_change_in_the_largest_principal_value_percent": 38}}, "host_crystal": {"space_group": "Fd-3m", "primitive_cell_Å": ["0.0000 1.7799 -1.7799", "-1.7799 -1.7799 0.0000", "0.0000 1.7799 1.7799"], "supercell_matrix": [[-3, 0, 3], [-3, 0, -3], [-3, -6, -3]], "nearest_image_Å": 10.7}, "run_times": ["a rough start in PBEsol or PBEsol+U, an HSE06 relaxation, and the couplings in HSE06 and then in the three other methods, in VASP (216 atoms): 5,889 s on 16 vCPUs (Intel Xeon)."]}